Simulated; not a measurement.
{"formula": "Li2MnSiSe4", "space_group": "Pmn2_1", "property": "band gap", "method": {"name": "HSE06, without phonons or spin–orbit coupling", "program": "dft", "known_error": "In our tests on eight chalcogenides of divalent manganese, HSE06 missed the measured gap by 0.3 eV on average, and was about 1 eV too narrow in the one oxide."}, "notes": ["Whether the gap is direct is judged in the zone of the magnetic cell, which is twice as large as the crystal's primitive cell and folds its bands.", "Excitations within a partly filled d shell can absorb light far below this gap.", "The remaining notes are on the crystal's structure and ground state.", "r²SCAN can choose the wrong magnetic order, or give one to a crystal that really has none."], "structure": {"cell": {"a": 7.932, "b": 7.139, "c": 6.604}, "sites": [["Li", "4b", 0.2453, 0.1723, 0], ["Mn", "2a", 0, 0.3529, 0.4951], ["Si", "2a", 0, 0.6697, 0.9988], ["Se", "2a", 0, 0.3705, 0.8817], ["Se", "2a", 0, 0.6774, 0.3439], ["Se", "4b", 0.2329, 0.8274, 0.886]], "relaxed_in": "r²SCAN", "starting_structure": "a guess, made by putting other elements into another crystal's structure, and relaxing or resizing it with learned potentials"}, "values": {"band_gap_eV": 3.31, "gap_type": "indirect, but nearly direct", "least_direct_gap_eV": 3.33}, "ground_state": {"method": "r²SCAN", "program": "dft", "energy_above_hull_meV_per_atom": 0, "band_gap_eV": 2.45, "magnetic_order": "antiferromagnetic"}, "run_times": {"this_property": ["HSE06 single point with band energies (32 atoms, 12 k-points, bands at 4 k-points, spin-polarised): 5.8 min on 32 vCPUs (Intel Xeon)."]}}